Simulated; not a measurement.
{"formula": "Tl2Ca(SeO3)2", "space_group": "C2/m", "property": "refractive index and optical absorption", "method": {"name": "r²SCAN+rVV10 by independent particles, moved to HSE06's gap, without excitons, local fields, phonons or spin–orbit coupling", "program": "dft", "known_error": "In our tests on 54 crystals with direct gaps over 1.2 eV, it missed the refractive index measured below the gap by 3% on average, while Abbe numbers were about a quarter too high, and absorption near the edge was often only half the measured."}, "notes": ["Local fields would lower the index and the absorption most for light polarised perpendicular to its layers. In our tests on four layered semiconductors, that index less the one within the layers was 0.2 to 0.6 too high, so a large birefringence may be half the real one, and a small one many times too small or of the wrong sign. If p, d or f levels of Tl form a band edge, spin–orbit coupling mixes them, which can brighten a weak or forbidden transition, though not one that parity forbids, and can shrink the spread between polarisations.", "The onsets share the error of HSE06's gap. In our tests on 150 semiconductors to which it gave 1 to 4 eV, HSE06 missed the measured gap by 0.3 eV on average, and was up to about 1 eV too narrow in ionic ones.", "Coordinates of k are in the reciprocal axes of the conventional cell.", "The remaining notes are on the crystal's structure and ground state.", "The gap in r²SCAN+rVV10 is typically 20 to 30% too narrow, by our tests.", "With spin–orbit coupling a gap in r²SCAN+rVV10 is usually too narrow, so it needn't be nearer the real one than the gap without."], "caution": "Some of these results are doubtful; see the notes after them.", "structure": {"cell": {"a": 9.477, "b": 6.048, "c": 7.103, "beta": 110.21}, "sites": [["Tl", "4i", 0.2195, 0, 0.6612], ["Ca", "2a", 0, 0, 0], ["Se", "4i", 0.4093, 0, 0.2559], ["O", "4i", 0.2569, 0, 0.0442], ["O", "8j", -0.016, 0.2819, 0.7671]], "relaxed_in": "r²SCAN+rVV10", "starting_structure": "a calculated one from the Alexandria database"}, "values": {"refractive_index_at_long_wavelengths": 2.05, "electronic_permittivity": 4.2, "refractive_index_at_589_nm": 2.12, "refractive_index_at_589_nm_by_polarisation": {"at 13° from c": 2.04, "along b": 2.15, "at 33° from a": 2.17}, "birefringence_at_long_wavelengths": 0.121, "birefringence_at_589_nm": 0.124, "abbe_number": 20, "onset_of_direct_absorption_at_1_per_μm_eV": 3.77, "onset_above_band_gap_eV": 0.45, "onset_of_direct_absorption_at_10_per_μm_eV": 4.48, "direct_absorption_at_589_nm_per_μm": 0, "efficiency_of_an_ideal_solar_cell_0.5_μm_thick_by_direct_absorption_percent": 0.4}, "ground_state": {"method": "r²SCAN+rVV10", "program": "dft", "energy_above_hull_meV_per_atom": 38, "magnetic_order": "none"}, "notes_on_the_results": {"notes": ["Every transition is moved up by 0.65 eV, which makes the least direct gap 3.68 eV, as in HSE06. The band gap in HSE06 is 3.31 eV, and without phonons nothing is absorbed between the two.", "The transition across r²SCAN+rVV10's least direct gap, at a point near k = (1, 0, −0.08), is weak: its Kane energy 2|p|²/m is 0.10 eV, as a mean over polarisations. The first transition at that point whose mean Kane energy is 1 eV or more lies 1.78 eV higher.", "Some polarisation reaches 1 per μm at 3.70 eV, and at 4.32 eV all of them do, a spread of 0.62 eV. The first polarisation lies along b and the last at 34° from a, 90° apart.", "Up to 11 eV, the mean ε₂, smoothed by 0.1 eV, has peaks of 5.1 at 5.9 eV, 4.3 at 8.4 eV and 4.3 at 9.2 eV.", "Spin–orbit coupling, which is left out, narrows the least direct gap by 0.14 eV, and may move the onsets by as much.", "The remaining notes are on the crystal's structure and ground state.", "The crystal's relaxation moved far from the starting structure."]}, "run_times": {"this_property": ["HSE06 single point with band energies (11 atoms, 48 k-points, bands at 4 k-points): 19 s on 16 vCPUs (Intel Xeon).", "r²SCAN+rVV10 single point with independent-particle optics (11 atoms, 96 k-points, 48-point k-mesh for the optics, 96 bands, k·p interpolation between the k-points): 79 s on 4 vCPUs (Intel Xeon).", "r²SCAN+rVV10 single point with independent-particle optics (11 atoms, 96 k-points, 1 k-point for the optics, 25 empty bands): 34 s on 4 vCPUs (Intel Xeon).", "Together these used 13 vCPU-minutes."]}}